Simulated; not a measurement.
{"formula": "Na2Si2S5", "space_group": "Cmcm", "property": "band gap", "method": {"name": "HSE06, without phonons or spin–orbit coupling, but for the values that name the coupling", "program": "dft"}, "notes": ["HSE06's band edges were sought on its k-mesh, at points where the ground state's bands lie at or near their edges, and where its own levels pointed to a narrower gap. So a place that symmetry doesn't fix is usually taken from those bands, and is only rough.", "Coordinates of k are in the reciprocal axes of the conventional cell."], "values": {"band_gap_eV": 4.56, "gap_type": "indirect, but nearly direct", "valence_top_at": "zone-boundary point k = (0.5, 0.5, 0)", "conduction_bottom_at": "zone-boundary point k = (1, 0, 0)", "least_direct_gap_eV": 4.59, "least_direct_gap_at": "near k = (0, 0.83, 0)", "band_gap_with_spin_orbit_eV": 4.55}, "structure": {"cell": {"a": 12.756, "b": 12.696, "c": 10.43}, "sites": [["Na", "8e", 0.1515, 0, 0], ["Na", "8g", 0.1616, 0.2554, 0.25], ["Si", "8f", 0, 0.2534, 0.5842], ["Si", "8g", 0.1352, 0.5519, 0.25], ["S", "4c", 0, 0.4526, 0.25], ["S", "4c", 0, 0.8453, 0.25], ["S", "8f", 0, 0.1593, 0.0768], ["S", "8g", 0.2331, 0.9599, 0.25], ["S", "16h", 0.1396, 0.3494, 0.5819]], "relaxed_in": "r²SCAN", "starting_structure": "a measured one from the Crystallography Open Database"}, "ground_state": {"method": "r²SCAN", "program": "dft", "energy_above_hull_meV_per_atom": 0, "band_gap_eV": 3.95, "magnetic_order": "none"}, "notes_on_the_results": {"notes": ["The gap with spin–orbit coupling is HSE06's, less the 0.01 eV that the coupling takes from the gap in r²SCAN on this structure."], "on_the_method": {"known_error": "In our tests on crystals other than halides to which it gave 4 to 6 eV, HSE06 missed 14 measured band gaps by 0.4 eV on average, nearly always too narrow, and 28 edges of absorption by as much, either way."}}, "run_times": {"this_property": ["HSE06 single point with band energies (36 atoms, 8 k-points, bands at 5 k-points): 37 s on 32 vCPUs (AMD EPYC).", "r²SCAN+SOC single point with band energies (36 atoms, 16 k-points, with a search for the band edges over many further k-points): 45 s on 16 vCPUs (AMD EPYC).", "Together these used 32 vCPU-minutes.", "Of these, the runs added for a study of the band edges with spin–orbit coupling (methods run: r²SCAN+SOC) used 12 vCPU-minutes.", "A calculation may also rest on runs that weren't added for it."]}}